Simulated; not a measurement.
{"formula": "Sb2P5O16", "space_group": "Pc", "property": "vacancy", "of": {"defect": "O vacancy", "charge": 0}, "method": {"name": "r²SCAN supercell, relaxed in a fixed cell", "program": "dft", "known_error": "In 25 pure metals the vacancy's energy was 0.3 eV from the measured one on average and up to 1.1 eV off, and O's in twelve oxides 0.8 eV and up to 1.9; no alloy or metallic compound was checked, and of magnetic compounds only two oxides, whose O vacancies were 0.3 and 0.9 eV too high."}, "notes": ["Only the neutral defect was calculated, though in a crystal with a gap a charged one may cost less.", "An element's sites are numbered in the order in which the structure lists them.", "The values leave out spin–orbit coupling.", "The remaining notes are on the crystal's structure and ground state.", "r²SCAN can choose the wrong magnetic order, or give one to a crystal that really has none."], "caution": "The crystal's structure or ground state is in some doubt; see the notes after the results.", "values": {"formation_energy_with_its_atom_put_in_its_element_eV": null, "element_as": null, "change_of_net_moment_muB": null}, "structure": {"cell": {"a": 7.311, "b": 10.575, "c": 10.509, "beta": 111.26}, "sites": [["Sb", "2a", 0, 0.1222, 0], ["Sb", "2a", 0.4669, 0.3652, 0.3994], ["P", "2a", 0.1912, 0.102, 0.3428], ["P", "2a", 0.3269, 0.3908, 0.0564], ["P", "2a", 0.5838, 0.0455, 0.3632], ["P", "2a", 0.6064, 0.1911, 0.7445], ["P", "2a", 0.6705, 0.3302, 0.99], ["O", "2a", 0.0754, 0.0586, 0.4285], ["O", "2a", 0.1043, 0.0502, 0.1966], ["O", "2a", 0.1806, 0.2867, 0.9921], ["O", "2a", 0.2208, 0.2438, 0.3459], ["O", "2a", 0.2987, 0.502, 0.9588], ["O", "2a", 0.3386, 0.4313, 0.198], ["O", "2a", 0.4003, 0.0312, 0.41], ["O", "2a", 0.5308, 0.0488, 0.7351], ["O", "2a", 0.5096, 0.2545, 0.6133], ["O", "2a", 0.542, 0.3317, 0.0815], ["O", "2a", 0.5373, 0.2468, 0.8615], ["O", "2a", 0.5958, 0.1752, 0.3156], ["O", "2a", 0.7026, 0.4571, 0.9437], ["O", "2a", 0.7531, 0.0115, 0.9798], ["O", "2a", 0.8302, 0.188, 0.8021], ["O", "2a", 0.8505, 0.2524, 0.0705]], "relaxed_in": "r²SCAN", "starting_structure": "a calculated one from the Materials Project"}, "ground_state": {"method": "r²SCAN", "program": "dft", "energy_above_hull_meV_per_atom": 54, "magnetic_order": "ferromagnetic", "kind_of_order_is_decided_in_this_method": false}, "notes_on_the_results": {"notes": ["Its energy isn't settled. Of the 54 atoms over 5.0 Å away, it moves 1 by more than the 0.5 Å that is allowed. The largest such move is O's 0.61 Å, so the supercell may be too small for it, or the crystal unstable. The crystal itself has a lower form, into which the defect lets it relax. With the atom put back, the supercell of 92 atoms relaxes to 12 meV per atom under the crystal, or 1.12 eV in all. There O has moved furthest, by 0.82 Å, and to within 0.1 Å the space group is P1. In a supercell of 92 atoms that repeats every 10.5 Å, the calculation gave 3.10 eV for the vacancy on O2, against O₂ molecules. The vacancy is set against the supercell relaxed without it, which lies 1.12 eV under the undistorted crystal. The cell's net moment changed by −2.00 μB. A lone vacancy's energy in this crystal may be very different, so nothing here counts as a value. A learned potential (PET-OMat) finds the crystal itself ready to distort, as DFT does, so DFT started from the undistorted crystal. Other minima weren't looked for, and one may be lower.", "The remaining notes are on the crystal's structure and ground state.", "The magnetic order is undecided, since the lowest states are too close to rank with confidence.", "The gap depends on the order: in r²SCAN and on the same k-points, another state, with opposed spins and no net moment, has a gap that is 0.15 eV wider.", "Where a spin is spread over several atoms, as here, the gap in r²SCAN was typically about half of HSE06's in our tests.", "By the formula's charges, its Sb has a partly filled s shell, so in the real crystal those ions may split into two valences, and have no moments. In our tests the lowest forms of BaBiO₃, SrBiO₃ and BiO₂ had two Bi sites and no moments."]}, "run_times": {"this_property": ["The learned potential PET-OMat, relaxations of a supercell with a vacancy (91 atoms, 16 defect positions): 4.7 min on 16 vCPUs (AMD EPYC).", "r²SCAN relaxation in a fixed cell, 17 runs (12 k-points, spin-polarised): from 2.8 min (91 atoms, 10 steps) to 8.3 min (91 atoms, 27 steps) on 16 vCPUs, summing to 80 min.", "r²SCAN single point, 3 runs (24 k-points, spin-polarised): from 41 s (46 atoms) to 2.2 min (91 atoms) on 16 vCPUs (AMD EPYC), summing to 5.1 min.", "Together these used 24 vCPU-hours.", "Its runs, timed or not, include those on the perfect crystal, but not any shared ones behind its element's energy."]}}